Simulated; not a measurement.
{"formula": "NaTiVCl6", "space_group": "C2/c", "property": "Bader charges", "method": {"name": "r²SCAN+U (U = 1.4 eV on Ti and 1 eV on V), with Bader's analysis of the density", "program": "our DFT code", "known_error": "In our tests on over 100 crystals, our DFT code's and VASP's mean charges of an element differed by 0.01 e in the median, and by about 0.3 e at most, in perchlorates, where our DFT code's match a calculation with all the electrons."}, "notes": ["A Bader charge is not an oxidation state: in a salt it's usually smaller, and in an alloy it also counts how the atoms share the space.", "Our own script averages the atoms' charges, and gives any maximum of the density on a bond between two like atoms of a non-metal or metalloid to those atoms.", "The remaining notes are on the crystal's structure and ground state.", "In our tests on five chlorides and bromides, the gap in r²SCAN with a U was up to 1.5 eV too narrow.", "r²SCAN+U can choose the wrong magnetic order, or give one to a crystal that really has none.", "With a U, an order of the d orbitals can distort a crystal far more than it really does."], "caution": "The crystal's structure or ground state is in some doubt; see the notes after the results.", "values": {"mean_charges_e": {"Na": 0.9, "Ti": 1.93, "V": 1.47, "Cl": -0.72}, "mean_basin_volumes_Å3": {"Na": 9.6, "Ti": 9.6, "V": 11.3, "Cl": 30.3}}, "structure": {"cell": {"a": 6.367, "b": 10.877, "c": 12.307, "beta": 90.1}, "sites": [["Na", "4a", 0, 0, 0], ["Ti", "4e", 0, 0.334, 0.25], ["V", "4e", 0, 0.6665, 0.25], ["Cl", "8f", 0.1422, 0.4972, 0.3651], ["Cl", "8f", 0.1747, 0.1811, 0.3627], ["Cl", "8f", 0.1816, 0.1758, 0.863]], "relaxed_in": "r²SCAN+U (U = 1.4 eV on Ti and 1 eV on V)", "starting_structure": "a calculated one from the Alexandria database"}, "ground_state": {"method": "r²SCAN+U", "program": "our DFT code", "energy_above_hull_meV_per_atom": 0, "magnetic_order": "ferromagnetic", "kind_of_order_is_decided_in_this_method": false}, "notes_on_the_results": {"notes": ["The remaining notes are on the crystal's structure and ground state.", "The crystal's relaxation began in space group P-31c with 18 atoms in the primitive cell, and didn't keep that symmetry.", "The magnetic order is undecided, since the lowest states are too close to rank with confidence.", "The gap depends on the order: in r²SCAN+U and on the same k-points, another state, with opposed spins and no net moment, has a gap that is 0.06 eV wider."]}, "run_times": {"this_property": ["Our DFT code, r²SCAN+U single point with Bader charges (18 atoms, 128 k-points, spin-polarised): 23 s on 16 vCPUs (AMD EPYC)."]}}